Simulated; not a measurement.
{"material": "Ge₀.₉₆₈₇₅Sn₀.₀₃₁₂₅/Si₀.₆₂₅Ge₀.₃₇₅ on Ge(001)", "family": "junctions of silicon, germanium and tin", "design": {"substrate": "Ge", "face": "001", "first": "Ge0.96875Sn0.03125", "second": "Si0.625Ge0.375"}, "junction": "Ge₀.₉₆₈₇₅Sn₀.₀₃₁₂₅/Si₀.₆₂₅Ge₀.₃₇₅ on Ge(001)", "substrate": "Ge", "face": "001", "method": "VASP. Each layer is strained to the substrate's lattice and relaxed in r²SCAN+rVV10. Its band edges are HSE06's, plus the shift that spin–orbit coupling gives the valence edge in r²SCAN. A superlattice of the two, relaxed in r²SCAN, lines them up. An alloy's conduction edge is the centre of its lowest unfolded valley. Its valence edge comes from the centre of its cell's three top levels, split again by the standard three-band formula, with its parents' calculated splitting under this strain and the cell's own strength of spin–orbit coupling.", "check_against_measurements": {"summary": "Against 19 measured junctions on (001), the barrier for holes missed by 0.10 eV on average, which passed narrowly. Most were measured by only one laboratory each, 17 have pure silicon as one side, and only three differ in tin, by up to 10%. The four barriers for electrons all join silicon to alloys with at most 35% germanium, so those in germanium-rich or tin alloys are unchecked, as are junctions of germanium with its tin alloys, the (110) face and the gaps.", "properties": {"barrier for holes": {"bar": "met", "least_change_taken_as_resolved": "0.2 eV"}, "barrier for electrons": {"bar": "missed, with only four measured junctions against the six needed, though those were 0.05 eV off on average", "least_change_taken_as_resolved": "0.2 eV"}}}, "limits": "The atoms are at rest and the interfaces abrupt. Each layer is taken as coherent and uniform, whether or not it could be grown so. This method's gaps are mostly too small, by up to about 0.3 eV in cubic III–V compounds, 0.5 in cubic II–VI ones and 0.9 in ZnO, so it can close a narrow gap that is really open. Against the centre of the top levels in cells of 256 atoms, in r²SCAN without spin–orbit coupling, an alloy's valence edge was mostly within 0.04 eV, but up to 0.12 too low in alloys of very unlike anions, whose highest, partly localised level lay up to 0.18 above it. The small cell also mixes the valleys, so the conduction edge can lie 0.3 eV above the cell's lowest level, and is then uncertain by about 0.1.", "definition": "A barrier is the step in energy that a carrier meets in passing from the first layer into the second, as the mean of the superlattice's two interfaces. For electrons it is the second layer's conduction edge less the first's, and for holes the first layer's valence edge less the second's.", "barriers_eV": {"HSE06": {"electrons": -0.426, "holes": 0.324}, "HSE06 with spin–orbit coupling": {"electrons": -0.426, "holes": 0.414}}, "alignment_as_calculated": "of type II, with electrons in the second layer and holes in the first, whose edges lie 0.19 eV apart (within the method's error of touching)", "first_layer": {"material": "Ge0.96875Sn0.03125", "cell": "one special quasirandom structure of 32 atoms", "unstrained_a_by_Vegards_law_A": 5.678, "mean_strain_in_plane_percent": -0.49, "strain_along_growth_axis_percent": 0.44, "mean_tensile_stress_in_plane_GPa": -0.8, "mean_bond_lengths_A": {"Ge–Ge": 2.447, "Ge–Sn": 2.568}, "band_gap_eV": {"HSE06": 0.716, "HSE06 with spin–orbit coupling": 0.614}, "HSE06_valleys_above_conduction_edge_eV": {"L": [0.0, 0.0, 0.0, 0.0], "Γ": [0.02], "Δ": [0.24, 0.24, 0.32], "X": [0.41, 0.41, 0.48]}, "splitting_of_top_two_valence_bands_from_its_parents_under_this_strain_eV": 0.046, "small_cells_own_highest_level_above_the_valence_edge_eV": 0.006, "structure_before_relaxing": {"cell_A": [[7.99, 0.0, 0.0], [0.0, 7.99, 0.0], [0.0, 0.0, 11.409]], "symbols": ["Ge", "Ge", "Ge", "Ge", "Ge", "Ge", "Ge", "Ge", "Ge", "Ge", "Ge", "Ge", "Ge", "Ge", "Ge", "Ge", "Ge", "Ge", "Ge", "Ge", "Ge", "Ge", "Ge", "Ge", "Ge", "Ge", "Ge", "Ge", "Ge", "Sn", "Ge", "Ge"], "positions_A": [[0.0, 0.0, 0.713], [1.998, 0.0, 2.139], [1.998, 1.998, 3.565], [0.0, 1.998, 4.991], [0.0, 0.0, 6.418], [1.998, 0.0, 7.844], [1.998, 1.998, 9.27], [0.0, 1.998, 10.696], [0.0, 3.995, 0.713], [1.998, 3.995, 2.139], [1.998, 5.993, 3.565], [0.0, 5.993, 4.991], [0.0, 3.995, 6.418], [1.998, 3.995, 7.844], [1.998, 5.993, 9.27], [0.0, 5.993, 10.696], [3.995, 0.0, 0.713], [5.993, 0.0, 2.139], [5.993, 1.998, 3.565], [3.995, 1.998, 4.991], [3.995, 0.0, 6.418], [5.993, 0.0, 7.844], [5.993, 1.998, 9.27], [3.995, 1.998, 10.696], [3.995, 3.995, 0.713], [5.993, 3.995, 2.139], [5.993, 5.993, 3.565], [3.995, 5.993, 4.991], [3.995, 3.995, 6.418], [5.993, 3.995, 7.844], [5.993, 5.993, 9.27], [3.995, 5.993, 10.696]]}, "structure_after_relaxing": {"cell_A": [[7.99, 0.0, 0.0], [0.0, 7.99, 0.0], [0.0, 0.0, 11.406]], "symbols": ["Ge", "Ge", "Ge", "Ge", "Ge", "Ge", "Ge", "Ge", "Ge", "Ge", "Ge", "Ge", "Ge", "Ge", "Ge", "Ge", "Ge", "Ge", "Ge", "Ge", "Ge", "Ge", "Ge", "Ge", "Ge", "Ge", "Ge", "Ge", "Ge", "Sn", "Ge", "Ge"], "positions_A": [[0.017, 0.0, 0.736], [1.998, -0.0, 2.139], [1.998, 1.981, 3.542], [0.016, 1.981, 4.967], [0.001, 0.0, 6.42], [1.998, 0.0, 7.842], [1.998, 1.997, 9.264], [0.016, 1.981, 10.717], [0.0, 3.995, 0.714], [1.998, 3.995, 2.138], [1.998, 6.009, 3.542], [0.016, 6.009, 4.967], [0.085, 3.995, 6.338], [1.998, 3.995, 7.833], [1.998, 5.993, 9.264], [0.016, 6.009, 10.717], [3.978, -0.0, 0.735], [5.993, 0.0, 2.139], [5.993, 1.997, 3.564], [3.979, 1.981, 4.967], [3.995, 0.0, 6.42], [5.993, -0.0, 7.851], [5.993, 1.913, 9.345], [3.979, 1.981, 10.717], [3.995, 3.995, 0.714], [5.993, 3.995, 2.139], [5.993, 5.993, 3.564], [3.979, 6.009, 4.967], [3.911, 3.995, 6.338], [5.993, 3.995, 7.842], [5.993, 6.077, 9.345], [3.979, 6.009, 10.717]]}}, "second_layer": {"material": "Si0.625Ge0.375", "cell": "one special quasirandom structure of 32 atoms", "unstrained_a_by_Vegards_law_A": 5.514, "mean_strain_in_plane_percent": 2.47, "strain_along_growth_axis_percent": -2.09, "mean_tensile_stress_in_plane_GPa": 4.1, "mean_bond_lengths_A": {"Ge–Ge": 2.461, "Si–Ge": 2.419, "Si–Si": 2.384}, "band_gap_eV": {"HSE06": 0.614, "HSE06 with spin–orbit coupling": 0.602}, "HSE06_valleys_above_conduction_edge_eV": {"Δ": [0.44, 0.43, 0.0], "X": [0.53, 0.51, 0.18], "L": [0.66, 0.67, 0.66, 0.66], "Γ": [1.73]}, "splitting_of_top_two_valence_bands_from_its_parents_under_this_strain_eV": 0.281, "small_cells_own_highest_level_above_the_valence_edge_eV": -0.002, "structure_before_relaxing": {"cell_A": [[7.99, 0.0, 0.0], [0.0, 7.99, 0.0], [0.0, 0.0, 10.778]], "symbols": ["Si", "Si", "Si", "Si", "Si", "Si", "Si", "Ge", "Si", "Si", "Si", "Si", "Si", "Si", "Ge", "Ge", "Ge", "Si", "Si", "Si", "Ge", "Si", "Ge", "Ge", "Ge", "Ge", "Ge", "Si", "Ge", "Ge", "Si", "Si"], "positions_A": [[0.0, 0.0, 0.674], [1.998, 0.0, 2.021], [1.998, 1.998, 3.368], [0.0, 1.998, 4.716], [0.0, 0.0, 6.063], [1.998, 0.0, 7.41], [1.998, 1.998, 8.757], [0.0, 1.998, 10.105], [0.0, 3.995, 0.674], [1.998, 3.995, 2.021], [1.998, 5.993, 3.368], [0.0, 5.993, 4.716], [0.0, 3.995, 6.063], [1.998, 3.995, 7.41], [1.998, 5.993, 8.757], [0.0, 5.993, 10.105], [3.995, 0.0, 0.674], [5.993, 0.0, 2.021], [5.993, 1.998, 3.368], [3.995, 1.998, 4.716], [3.995, 0.0, 6.063], [5.993, 0.0, 7.41], [5.993, 1.998, 8.757], [3.995, 1.998, 10.105], [3.995, 3.995, 0.674], [5.993, 3.995, 2.021], [5.993, 5.993, 3.368], [3.995, 5.993, 4.716], [3.995, 3.995, 6.063], [5.993, 3.995, 7.41], [5.993, 5.993, 8.757], [3.995, 5.993, 10.105]]}, "structure_after_relaxing": {"cell_A": [[7.99, 0.0, 0.0], [0.0, 7.99, 0.0], [0.0, 0.0, 10.797]], "symbols": ["Si", "Si", "Si", "Si", "Si", "Si", "Si", "Ge", "Si", "Si", "Si", "Si", "Si", "Si", "Ge", "Ge", "Ge", "Si", "Si", "Si", "Ge", "Si", "Ge", "Ge", "Ge", "Ge", "Ge", "Si", "Ge", "Ge", "Si", "Si"], "positions_A": [[0.008, 0.004, 0.729], [1.972, -0.007, 2.062], [1.987, 1.993, 3.374], [0.004, 1.99, 4.73], [0.008, -0.002, 6.07], [1.971, 0.024, 7.406], [1.982, 1.993, 8.725], [0.039, 1.991, 10.151], [0.029, 3.993, 0.702], [1.972, 4.003, 2.059], [1.983, 5.997, 3.38], [0.038, 5.998, 4.751], [0.028, 3.995, 6.043], [1.971, 3.97, 7.405], [2.008, 5.997, 8.746], [-0.019, 6.001, 10.157], [3.988, -0.022, 0.706], [6.019, 0.025, 2.043], [6.003, 1.972, 3.4], [3.991, 1.988, 4.676], [3.986, 0.003, 6.061], [6.018, -0.029, 7.402], [6.009, 1.972, 8.751], [3.959, 1.99, 10.093], [3.966, 4.019, 0.676], [6.019, 3.968, 2.04], [6.008, 6.018, 3.408], [3.959, 6.0, 4.698], [3.964, 3.99, 6.032], [6.018, 4.026, 7.401], [5.982, 6.019, 8.773], [4.012, 6.002, 10.101]]}}, "superlattice_before_relaxing": {"cell_A": [[7.99, 0.0, 0.0], [0.0, 7.99, 0.0], [0.0, 0.0, 33.305]], "symbols": ["Ge", "Ge", "Ge", "Ge", "Ge", "Ge", "Ge", "Ge", "Ge", "Ge", "Ge", "Ge", "Ge", "Ge", "Ge", "Ge", "Ge", "Ge", "Ge", "Ge", "Ge", "Ge", "Ge", "Ge", "Ge", "Ge", "Ge", "Ge", "Ge", "Sn", "Ge", "Ge", "Ge", "Ge", "Ge", "Ge", "Ge", "Ge", "Ge", "Ge", "Ge", "Ge", "Ge", "Ge", "Ge", "Ge", "Ge", "Ge", "Si", "Si", "Si", "Si", "Si", "Si", "Si", "Ge", "Si", "Si", "Si", "Si", "Si", "Si", "Ge", "Ge", "Ge", "Si", "Si", "Si", "Ge", "Si", "Ge", "Ge", "Ge", "Ge", "Ge", "Si", "Ge", "Ge", "Si", "Si", "Si", "Si", "Si", "Si", "Si", "Si", "Si", "Si", "Ge", "Si", "Si", "Si", "Ge", "Ge", "Ge", "Si"], "positions_A": [[0.017, 0.0, 0.736], [1.998, 0.0, 2.139], [1.998, 1.981, 3.542], [0.016, 1.981, 4.967], [0.001, 0.0, 6.42], [1.998, 0.0, 7.842], [1.998, 1.997, 9.264], [0.016, 1.981, 10.717], [0.0, 3.995, 0.714], [1.998, 3.995, 2.138], [1.998, 6.009, 3.542], [0.016, 6.009, 4.967], [0.085, 3.995, 6.338], [1.998, 3.995, 7.833], [1.998, 5.993, 9.264], [0.016, 6.009, 10.717], [3.978, 0.0, 0.735], [5.993, 0.0, 2.139], [5.993, 1.997, 3.564], [3.979, 1.981, 4.967], [3.995, 0.0, 6.42], [5.993, 7.99, 7.851], [5.993, 1.913, 9.345], [3.979, 1.981, 10.717], [3.995, 3.995, 0.714], [5.993, 3.995, 2.139], [5.993, 5.993, 3.564], [3.979, 6.009, 4.967], [3.911, 3.995, 6.338], [5.993, 3.995, 7.842], [5.993, 6.077, 9.345], [3.979, 6.009, 10.717], [0.017, 0.0, 12.142], [1.998, 0.0, 13.545], [1.998, 1.981, 14.948], [0.016, 1.981, 16.374], [0.0, 3.995, 12.12], [1.998, 3.995, 13.545], [1.998, 6.009, 14.948], [0.016, 6.009, 16.374], [3.978, 0.0, 12.142], [5.993, 0.0, 13.545], [5.993, 1.997, 14.97], [3.979, 1.981, 16.374], [3.995, 3.995, 12.12], [5.993, 3.995, 13.545], [5.993, 5.993, 14.97], [3.979, 6.009, 16.374], [0.008, 0.004, 17.839], [1.972, 7.983, 19.171], [1.987, 1.993, 20.483], [0.004, 1.99, 21.839], [0.008, 7.988, 23.179], [1.971, 0.024, 24.516], [1.982, 1.993, 25.834], [0.039, 1.991, 27.261], [0.029, 3.993, 17.812], [1.972, 4.003, 19.169], [1.983, 5.997, 20.49], [0.038, 5.998, 21.861], [0.028, 3.995, 23.153], [1.971, 3.97, 24.514], [2.008, 5.997, 25.856], [7.971, 6.001, 27.267], [3.988, 7.968, 17.816], [6.019, 0.025, 19.153], [6.003, 1.972, 20.509], [3.991, 1.988, 21.786], [3.986, 0.003, 23.171], [6.018, 7.962, 24.512], [6.009, 1.972, 25.861], [3.959, 1.99, 27.202], [3.966, 4.019, 17.786], [6.019, 3.968, 19.15], [6.008, 6.018, 20.518], [3.959, 6.0, 21.808], [3.964, 3.99, 23.142], [6.018, 4.026, 24.51], [5.982, 6.019, 25.883], [4.012, 6.002, 27.21], [0.008, 0.004, 28.636], [1.972, 7.983, 29.968], [1.987, 1.993, 31.28], [0.004, 1.99, 32.636], [0.029, 3.993, 28.609], [1.972, 4.003, 29.966], [1.983, 5.997, 31.287], [0.038, 5.998, 32.658], [3.988, 7.968, 28.613], [6.019, 0.025, 29.95], [6.003, 1.972, 31.306], [3.991, 1.988, 32.583], [3.966, 4.019, 28.583], [6.019, 3.968, 29.947], [6.008, 6.018, 31.315], [3.959, 6.0, 32.605]]}, "superlattice_after_relaxing": {"cell_A": [[7.99, 0.0, 0.0], [0.0, 7.99, 0.0], [0.0, 0.0, 33.305]], "symbols": ["Ge", "Ge", "Ge", "Ge", "Ge", "Ge", "Ge", "Ge", "Ge", "Ge", "Ge", "Ge", "Ge", "Ge", "Ge", "Ge", "Ge", "Ge", "Ge", "Ge", "Ge", "Ge", "Ge", "Ge", "Ge", "Ge", "Ge", "Ge", "Ge", "Sn", "Ge", "Ge", "Ge", "Ge", "Ge", "Ge", "Ge", "Ge", "Ge", "Ge", "Ge", "Ge", "Ge", "Ge", "Ge", "Ge", "Ge", "Ge", "Si", "Si", "Si", "Si", "Si", "Si", "Si", "Ge", "Si", "Si", "Si", "Si", "Si", "Si", "Ge", "Ge", "Ge", "Si", "Si", "Si", "Ge", "Si", "Ge", "Ge", "Ge", "Ge", "Ge", "Si", "Ge", "Ge", "Si", "Si", "Si", "Si", "Si", "Si", "Si", "Si", "Si", "Si", "Ge", "Si", "Si", "Si", "Ge", "Ge", "Ge", "Si"], "positions_A": [[0.001, 0.007, 0.69], [2.0, 0.007, 2.092], [2.0, 1.973, 3.525], [0.016, 1.978, 4.954], [0.0, -0.001, 6.414], [1.999, -0.0, 7.839], [1.999, 1.997, 9.266], [0.019, 1.979, 10.724], [0.003, 3.987, 0.699], [2.0, 3.987, 2.127], [1.999, 6.017, 3.511], [0.019, 6.012, 4.949], [0.085, 3.996, 6.327], [1.999, 3.996, 7.828], [1.999, 5.994, 9.266], [0.019, 6.012, 10.722], [3.994, 0.005, 0.681], [5.991, 0.002, 2.117], [5.991, 1.996, 3.548], [3.979, 1.978, 4.957], [3.995, -0.001, 6.413], [5.992, 7.99, 7.851], [5.991, 1.911, 9.352], [3.976, 1.979, 10.731], [3.992, 3.99, 0.691], [5.991, 3.993, 2.123], [5.992, 5.995, 3.545], [3.977, 6.012, 4.95], [3.91, 3.997, 6.327], [5.992, 3.996, 7.84], [5.991, 6.079, 9.352], [3.976, 6.012, 10.73], [0.024, -0.001, 12.159], [1.992, -0.003, 13.592], [1.988, 2.002, 14.98], [0.007, 1.998, 16.422], [0.001, 3.996, 12.124], [1.992, 3.998, 13.556], [1.988, 5.989, 14.993], [0.002, 5.993, 16.433], [3.972, -0.001, 12.171], [6.0, -0.0, 13.562], [6.003, 2.0, 14.983], [3.989, 1.998, 16.379], [3.995, 3.996, 12.135], [5.999, 3.996, 13.555], [6.003, 5.991, 14.985], [3.995, 5.994, 16.391], [0.002, 0.006, 17.799], [1.963, 7.994, 19.148], [1.978, 1.99, 20.481], [0.003, 1.988, 21.842], [0.008, 7.986, 23.177], [1.971, 0.024, 24.513], [1.981, 1.992, 25.832], [0.042, 1.989, 27.268], [0.027, 3.99, 17.786], [1.963, 3.991, 19.16], [1.979, 6.0, 20.468], [0.04, 6.0, 21.852], [0.03, 3.997, 23.149], [1.971, 3.971, 24.511], [2.008, 5.998, 25.856], [7.972, 6.003, 27.274], [3.994, 7.997, 17.811], [6.027, 0.025, 19.14], [6.011, 1.97, 20.502], [3.992, 1.986, 21.773], [3.985, 0.002, 23.163], [6.017, 7.959, 24.509], [6.01, 1.97, 25.862], [3.956, 1.989, 27.203], [3.966, 3.99, 17.796], [6.027, 3.968, 19.143], [6.01, 6.02, 20.509], [3.956, 6.001, 21.792], [3.963, 3.99, 23.132], [6.018, 4.027, 24.507], [5.982, 6.02, 25.885], [4.012, 6.003, 27.211], [0.011, 0.004, 28.653], [1.977, 7.981, 29.991], [1.995, 2.001, 31.293], [0.002, 1.997, 32.622], [0.031, 3.994, 28.618], [1.977, 4.006, 29.975], [1.99, 5.99, 31.315], [0.025, 5.992, 32.658], [3.985, 7.967, 28.618], [6.013, 0.027, 29.958], [5.994, 1.975, 31.315], [3.992, 1.997, 32.615], [3.965, 4.02, 28.583], [6.015, 3.967, 29.949], [6.001, 6.016, 31.318], [3.972, 5.992, 32.641]]}, "run_times": ["r²SCAN+rVV10 relaxation of a strained layer in VASP, 2 runs (32 atoms): 1,120 to 2,131 s each on 16 vCPUs (Intel Xeon).", "r²SCAN and HSE06 levels of a strained layer in VASP, 2 runs (32 atoms): 1,381 to 4,254 s each on 16 vCPUs (AMD EPYC).", "r²SCAN levels of a strained layer, without and with spin–orbit coupling, in VASP, 2 runs (32 atoms): 457 to 918 s each on 16 vCPUs (Intel Xeon).", "r²SCAN relaxation of the superlattice in VASP (96 atoms): 1,676 s on 60 vCPUs (AMD EPYC)."]}